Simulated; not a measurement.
{"formula": "MgZnSeS", "space_group": "R3m", "property": "point defect", "of": {"defect": "S vacancy"}, "method": {"name": "r²SCAN supercell at one k-point, searched from several starting structures in PBEsol, corrected for its size, and set against HSE06's band edges", "program": "VASP 6.6.1, with our DFT code for the band edges and the permittivity, and pydefect 0.10.1 for the correction", "known_error": "Seven anion vacancies' levels were 0.6 eV from measured ones on average; formation energies were 0.5 eV off for Schottky and Frenkel pairs, nearly all in halides, and a like calculation of neutral oxygen vacancies was 0.8 eV off."}, "notes": ["Charges from +2 to −2 were calculated, in a supercell of 48 atoms whose images lie 10.6 Å apart. There, at one mean-value k-point, away from Γ, VASP relaxed 13 defect structures with PBEsol, and then, with r²SCAN, the best at each charge that the defect held. A relaxation stops, often at its first step in the second functional, once it is predicted to gain under 4 meV more in the first or 8 meV in the second, and that gain is counted. One that runs out of steps may have up to 50 meV left. The size correction (after Kumagai and Oba) uses a static permittivity of 7.6 to 7.9 by axis.", "The remaining notes are on the crystal's structure and ground state.", "The gap in r²SCAN is typically 20 to 30% too narrow, by our tests."], "caution": "Some of these results are doubtful; see the notes after them.", "values": {"host_band_gap_eV": 3.02, "stable_charges": [2, 0], "further_charges_may_be_stable": true, "transition_levels": [{"charges": "+2/0", "above_valence_band_eV": 1.3, "below_conduction_band_eV": 1.73}], "formation_energy_with_fermi_level_at_valence_band_top_eV": {"+2": -0.37, "+1": 1.09, "0": 2.22, "-1": 5.38, "-2": 9.11}, "formation_energy_with_fermi_level_in_mid_gap_eV": 2.22, "growth_for_these_energies": {"favours_the_defect": "most", "chemical_potentials_from_elements_at_0_K_eV": {"S": -2.11}, "in_equilibrium_with": ["the phases into which the crystal would decompose, in its place", "elemental Zn", "solid MgS from the Materials Project", "solid ZnSe from the Materials Project", "solid MgSe from the Materials Project"]}, "opposite_growth": {"chemical_potentials_from_elements_at_0_K_eV": {"S": -0.26}, "in_equilibrium_with": ["the phases into which the crystal would decompose, in its place", "elemental Se", "solid ZnSe from the Materials Project", "solid ZnS from the Materials Project"], "adds_to_formation_energy_eV": 1.85}, "capture_of_a_carrier": {"charge_before": 2, "captures": "electron", "zero_phonon_line_eV": 1.56, "relaxation_energy_eV": 1.11, "mean_phonon_energy_meV": 16, "huang_rhys_factor": 70.0, "classical_barrier_to_nonradiative_capture_eV": 0.04, "emission_peak_if_radiative_eV": null, "emission_width_at_300_K_eV": null}}, "structure": {"cell": {"a": 4.011, "c": 19.619}, "sites": [["Mg", "3a", 0, 0, 0], ["Zn", "3a", 0, 0, 0.4923], ["Se", "3a", 0, 0, 0.8683], ["S", "3a", 0, 0, 0.3731]], "relaxed_in": "r²SCAN", "starting_structure": "a calculated one from the Alexandria database"}, "ground_state": {"method": "r²SCAN", "program": "our DFT code", "energy_above_hull_meV_per_atom": 26, "magnetic_order": "none"}, "notes_on_the_results": {"notes": ["Aligned by the mean electrostatic potential, HSE06's valence-band top lies 0.36 eV below r²SCAN's, and its conduction-band bottom 0.13 eV above r²SCAN's, whose gap is 2.53 eV with the supercell's settings. Unless it is said below, a deep level stays put while those edges move, so its depth changes by that edge's shift.", "The level (+2/0) takes more than one electron at once (negative U), and there the charge +1 lies 0.17 eV higher. No negative state was found to be stable in the gap (though the crossing (0/−1) lies only 0.14 eV inside the conduction band).", "At a charge of +2, its nearest Zn (at first 2.34 Å away) moves about 0.65 Å outwards, and its 3 nearest Mg (at first 2.44 Å away) move about 0.65 Å outwards. At a charge of 0, its nearest Zn (at first 2.34 Å away) moves about 0.6 Å inwards, and its 3 nearest Mg (at first 2.44 Å away) move about 0.2 Å inwards.", "These energies put the crystal 26 meV per atom above its competing phases of other formulas, which is within the functional's error, so it is taken as level with them, which narrows the chemical potentials' range or fixes them.", "At a charge of +2 the defect can capture an electron from the conduction-band bottom, which frees 1.56 eV. The atoms then move, by 5.7 amu^½ Å in mass-weighted distance, and give 1.11 eV to phonons, so the emission peaks at 0.44 eV. Of that relaxation, 0.11 eV is the correction for the cell's size, mostly for the ions' polarisation beyond it. The motion and its forces are only those within the cell. By the forces that set off that motion, the phonons' mean energy is 16 meV, and so the Huang–Rhys factor is 70. That makes the band 0.31 eV wide at half its height in the cold, and 0.57 eV at 300 K. The two states' parabolas cross 0.04 eV up, which is the classical barrier to capture without light. Any error in HSE06's gap passes into these energies. This capture is at the level (+2/+1), 1.47 eV above the valence-band top and 1.56 eV below the conduction-band bottom. That isn't among the levels above, since the state at a charge of +1 misses being stable by 0.17 eV where it comes nearest. In that state, with one unpaired electron, its nearest Zn (at first 2.34 Å away) moves about 0.45 Å outwards, and its 3 nearest Mg (at first 2.44 Å away) move about 0.05 Å outwards. Stiff modes rule the phonons' mean energy, so the Huang–Rhys factor is a lower bound. By these energies so much of what the capture frees goes to phonons that it would hardly give light, so its peak and width are only for information. In our tests in GaN, this method's emission peaks were 0.15 to 0.9 eV too low.", "With the Fermi level at the valence-band top, Se on S's site and a distant vacancy of Se together cost 0.5 eV less, so there this vacancy may turn into such a pair.", "With the Fermi level less than 0.19 eV above the valence-band top its energy is below zero, so it would form until it had pushed the Fermi level back.", "HSE06 often makes so wide a gap too narrow, by a few tenths of an eV or, in the widest, by over 2 eV, so levels may lie further from one edge or both than is given, and one just inside the true gap may be missed. The edges' error also passes into the formation energies of charged states, and of those with a shallow or localised carrier."]}, "run_times": {"this_property": ["Our DFT code, r²SCAN single point (4 atoms, 108 k-points): 4 s on 4 vCPUs (AMD EPYC).", "Our DFT code, HSE06 single point (4 atoms, 108 k-points): 11 s on 16 vCPUs (AMD EPYC).", "Our DFT code, r²SCAN single point with band energies (4 atoms, 196 k-points, bands at 4 k-points): 5 s on 4 vCPUs (AMD EPYC).", "Our DFT code, r²SCAN DFPT Γ-point phonons, permittivity and Born charges with their ground state (4 atoms, 196 k-points, further k-points of its own for the field's response): 27 s on 4 vCPUs (AMD EPYC).", "pydefect, finite-size charge corrections, 16 runs: 1 to 3 s each on 4 vCPUs, summing to 29 s.", "Its runs, timed or not, include those on the perfect crystal, and any on an element, but not those behind its hull of competing phases."]}}